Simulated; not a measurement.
{"formula": "Ti4ZnC2", "space_group": "Cmcm", "property": "Bader charges", "method": {"name": "r²SCAN, with Bader's analysis of the density", "program": "our DFT code", "known_error": "In our tests on over 100 crystals, our DFT code's and VASP's mean charges of an element differed by 0.01 e in the median, and by about 0.3 e at most, in perchlorates, where our DFT code's match a calculation with all the electrons."}, "notes": ["Sites are numbered by element in the order of the structure's list, and are given only where an element's atoms differ by 0.05 e or more.", "A Bader charge is not an oxidation state: in a salt it's usually smaller, and in an alloy it also counts how the atoms share the space.", "Our own script averages the atoms' charges, and gives any maximum of the density on a bond between two like atoms of a non-metal or metalloid to those atoms.", "Electrons between the atoms, as in an electride, count as an atom's unless the density has a maximum there."], "structure": {"cell": {"a": 3.143, "b": 10.46, "c": 11.013}, "sites": [["Ti", "4a", 0, 0, 0], ["Ti", "4c", 0, 0.4197, 0.25], ["Ti", "8f", 0, 0.2584, 0.605], ["Zn", "4c", 0, 0.1125, 0.25], ["C", "8f", 0, 0.3651, 0.0591]], "relaxed_in": "r²SCAN", "starting_structure": "a calculated one from the Alexandria database"}, "values": {"mean_charges_e": {"Ti": 1.41, "Zn": -1.5, "C": -2.07}, "charges_of_unlike_sites_e": {"Ti1": 1.62, "Ti2": 1.12, "Ti3": 1.45}, "mean_basin_volumes_Å3": {"Ti": 10.3, "Zn": 21.4, "C": 13.9}}, "ground_state": {"method": "r²SCAN", "program": "our DFT code", "energy_above_hull_meV_per_atom": 41, "magnetic_order": "none"}, "run_times": {"this_property": ["Our DFT code, r²SCAN single point with Bader charges (14 atoms, 576 k-points): 25 s on 16 vCPUs (AMD EPYC)."]}}